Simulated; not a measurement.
{"formula": "FeNi", "space_group": "Cm", "property": "electric field gradients and quadrupole couplings", "method": {"name": "r²SCAN", "program": "our DFT code", "known_error": "In our tests on 74 crystals, none a known magnet or with a U, 83 quadrupole couplings lay typically 10% from the measured ones, but small ones can be far off, and in four salts with nearly degenerate d orbitals Fe's Mössbauer splittings were mostly 1.6 to 3 times too large."}, "notes": ["The gradients are for atoms at rest. Vzz is the tensor's principal value of largest size. A coupling is the size of eQVzz/h, for the isotope's tabulated quadrupole moment Q (Stone, IAEA, INDC(NDS)-0833, 2021). A site's number counts its element's sites in the structure's order.", "The gradients are those of the magnetic state, whose order, uneven filling of the orbitals or slight distortion can give a site a gradient or an asymmetry that the structure's symmetry forbids. Where it makes a site's atoms differ, the largest is given. An NQR line leaves out the hyperfine field of that order, which would split it.", "The remaining notes are on the crystal's structure and ground state.", "r²SCAN puts the magnetic metals Cr, Fe and Co too low in energy beside many of their compounds, so one that has been made can seem unstable, most of all where that element is among its competing phases.", "r²SCAN can give a metal moments that are too large, or that the real one lacks, and can choose the wrong order."], "caution": "Some of these results are doubtful; see the notes after them.", "structure": {"cell": {"a": 9.415, "b": 2.54, "c": 5.909, "beta": 106.93}, "sites": [["Fe", "2a", 0, 0, 0], ["Fe", "2a", 0.0505, 0, 0.5875], ["Fe", "2a", 0.3688, 0, 0.2666], ["Ni", "2a", 0.3337, 0, 0.6665], ["Ni", "2a", 0.6601, 0, 0.3279], ["Ni", "2a", 0.7146, 0, 0.9265]], "relaxed_in": "r²SCAN", "starting_structure": "a calculated one from the Alexandria database"}, "values": {"sites": {"Fe1": {"Vzz_1e21_V_per_m2": -1.51, "asymmetry": 0.84}, "Fe2": {"Vzz_1e21_V_per_m2": 0.96, "asymmetry": 0.15}, "Fe3": {"Vzz_1e21_V_per_m2": 0.82, "asymmetry": 0.55}, "Ni1": {"Vzz_1e21_V_per_m2": -1.36, "asymmetry": 0.85, "Vzz_axis": "towards a neighbouring Fe", "isotope": "61Ni", "quadrupole_coupling_size_MHz": 5.33, "highest_NQR_line_MHz": 2.97}, "Ni2": {"Vzz_1e21_V_per_m2": -1.52, "asymmetry": 0.52, "Vzz_axis": "at 44° to its shortest bond (to Fe)", "isotope": "61Ni", "quadrupole_coupling_size_MHz": 5.97, "highest_NQR_line_MHz": 3.12}, "Ni3": {"Vzz_1e21_V_per_m2": -1.32, "asymmetry": 0.38, "Vzz_axis": "along a (towards a neighbouring Fe)", "isotope": "61Ni", "quadrupole_coupling_size_MHz": 5.15, "highest_NQR_line_MHz": 2.64}}}, "ground_state": {"method": "r²SCAN", "program": "our DFT code", "energy_above_hull_meV_per_atom": 76, "magnetic_order": "ferromagnetic"}, "notes_on_the_results": {"notes": ["By Löwdin's projections, Ni1's d orbitals hold 8.83 electrons, and dxy + dx²−y² − (dxz + dyz)/2 − dz² is −0.04, with z along the axis of Vzz; Ni2's d orbitals hold 8.81 electrons, and dxy + dx²−y² − (dxz + dyz)/2 − dz² is −0.02, with z along the axis of Vzz; Ni3's d orbitals hold 8.81 electrons, and dxy + dx²−y² − (dxz + dyz)/2 − dz² is −0.04, with z along the axis of Vzz. These counts move charge from anions to cations, so they compare only between sites with like neighbours, and to about 0.03 electron. A positive imbalance makes Vzz more positive, but uneven p orbitals, which aren't counted, often outweigh it.", "The gradient at Ni1, Ni2 and Ni3 is less sure than the known error says. In our repeats of gradients over 0.3 × 10²¹ V/m² that passed our other checks, our DFT code's and VASP's sizes differed by over a quarter at 17 of 48 sites of Ni and 12 of 44 of Ir, against 4% of all others.", "At Fe1, Fe2 and Fe3, a coarser mesh of k-points may change the gradient by up to a quarter, or by 0.04 × 10²¹ V/m² where it is small.", "Where the asymmetry is near 1, Vzz's sign and axis say little.", "The remaining notes are on the crystal's structure and ground state.", "The crystal lies 76 meV per atom above another structure of this formula, a measured one (COD 9010017) in space group P4/mmm."]}, "run_times": {"this_property": ["Our DFT code, r²SCAN single point with electric field gradients, 2 runs (6 atoms, spin-polarised): 83 s (3,240 k-points) and 7.0 min (7,056 k-points) on 16 vCPUs.", "Our DFT code, r²SCAN single point (6 atoms, 1,536 k-points, spin-polarised): 1.8 min on 16 vCPUs (Intel Xeon).", "Together these used 2.7 vCPU-hours."]}}